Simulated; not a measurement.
{"formula": "Rb2AuNbS4", "space_group": "Fddd", "property": "refractive index and optical absorption", "method": {"name": "r²SCAN+rVV10 by independent particles, moved to HSE06's gap, without excitons, local fields, phonons or spin–orbit coupling", "program": "dft", "known_error": "In our tests on 54 crystals with direct gaps over 1.2 eV, it missed the refractive index measured below the gap by 3% on average, while Abbe numbers were about a quarter too high, and absorption near the edge was often only half the measured."}, "notes": ["If p, d or f levels of Au form a band edge, spin–orbit coupling mixes them, which can brighten a weak or forbidden transition, though not one that parity forbids, and can shrink the spread between polarisations.", "The onsets share the error of HSE06's gap. In our tests on 150 semiconductors to which it gave 1 to 4 eV, HSE06 missed the measured gap by 0.3 eV on average, and was up to about 1 eV too narrow in ionic ones.", "Coordinates of k are in the reciprocal axes of the conventional cell.", "The remaining notes are on the crystal's structure and ground state.", "The gap in r²SCAN+rVV10 is typically 20 to 30% too narrow, by our tests."], "values": {"refractive_index_at_long_wavelengths": 2.29, "electronic_permittivity": 5.25, "refractive_index_at_589_nm": 2.5, "refractive_index_at_589_nm_by_polarisation": {"along a": 2.59, "along b": 2.47, "along c": 2.42}, "birefringence_at_long_wavelengths": 0.169, "birefringence_at_589_nm": 0.175, "abbe_number": null, "onset_of_direct_absorption_at_1_per_μm_eV": 2.57, "onset_above_band_gap_eV": 0.22, "onset_of_direct_absorption_at_10_per_μm_eV": 3.07, "direct_absorption_at_589_nm_per_μm": 0, "efficiency_of_an_ideal_solar_cell_0.5_μm_thick_by_direct_absorption_percent": 10.0}, "structure": {"origin_choice": 2, "cell": {"a": 5.773, "b": 13.459, "c": 23.42}, "sites": [["Rb", "16g", 0.125, 0.125, 0.302], ["Au", "8a", 0.125, 0.125, 0.125], ["Nb", "8b", 0.125, 0.125, 0.625], ["S", "32h", 0.0983, 0.2726, 0.8184]], "relaxed_in": "r²SCAN+rVV10", "starting_structure": "a calculated one from the Alexandria database"}, "ground_state": {"method": "r²SCAN+rVV10", "program": "dft", "energy_above_hull_meV_per_atom": 33, "magnetic_order": "none"}, "notes_on_the_results": {"notes": ["Every transition is moved up by 0.59 eV, which makes the least direct gap 2.57 eV, as in HSE06. The band gap in HSE06 is 2.35 eV, and without phonons nothing is absorbed between the two.", "The transition across r²SCAN+rVV10's least direct gap, at a point near k = (0.52, 0, 0), is weak: its Kane energy 2|p|²/m is 0.45 eV, as a mean over polarisations (0.00 along a, 1.4 along b and 0.00 along c). The first transition at that point whose mean Kane energy is 1 eV or more lies 1.70 eV higher.", "Some polarisation reaches 1 per μm at 2.57 eV, and at 2.83 eV all of them do, a spread of 0.26 eV. By axis, it is first reached at 2.83 eV along a, 2.57 eV along b and 2.67 eV along c.", "Up to 10 eV, the mean ε₂, smoothed by 0.1 eV, has peaks of 5.6 at 3.7 eV, 6.1 at 5.8 eV, 6.0 at 6.4 eV and 4.3 at 9.3 eV.", "The mean index rises by 0.3228 from 656 to 486 nm, for an Abbe number of 4.6, which doesn't count, since the crystal absorbs at or near those wavelengths.", "Sunlight (AM1.5G) offers 8.2 mA/cm² above the band gap of 2.35 eV, of which a film 500 nm thick on a mirror, with no reflection at its front, absorbs 5.3 by direct transitions. With only the radiative loss of a perfect absorber with that gap, a film's efficiency would be 10.0%."]}, "run_times": {"this_property": ["HSE06 single point with band energies (16 atoms, 30 k-points, bands at 6 k-points): 36 s on 16 vCPUs (Intel Xeon).", "r²SCAN+rVV10 single point with independent-particle optics (16 atoms, 48 k-points, 24-point k-mesh for the optics, 165 bands, k·p interpolation between the k-points): 2.5 min on 4 vCPUs (Intel Xeon).", "r²SCAN+rVV10 single point with independent-particle optics (16 atoms, 48 k-points, 1 k-point for the optics, 40 empty bands): 67 s on 4 vCPUs (Intel Xeon).", "Together these used 24 vCPU-minutes."]}}